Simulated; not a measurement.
{"material": "amorphous SiO₂/largely crystalline HfO₂ with an oxide layer of 75% Ga and 25% Al", "family": "dipole layers between amorphous silica and largely crystalline hafnia", "design": {"dopant": "Al", "codopant": "Ga", "share": 75}, "added_cations_1e14_per_cm2": {"Al": 1.81, "Ga": 5.44}, "method": "Learned potentials made this structure. NEP89 quenched the two films, and PET-MAD relaxed them, and then, with every mass set to 25 u, melted the middle of the stack at 5000 K, held it at 3200 K for 4.5 ps, cooled it to 1400 K in 9 ps and then to 100 K, and relaxed it. r²SCAN at 500 eV (PAW, Γ point, dipole correction) then relaxed it for up to 12 steps, towards 0.12 eV/Å. Atoms tagged 0 stayed where the potentials put them, and those tagged 2 moved as one body. The undoped stacks' and crystalline oxides' values were calculated beforehand in the DFT code, with the same PAW files. A threshold shift is the vacuum step of a blank, which is the same stack with a layer of HfO₂, less this stack's.", "check_against_measurements": "This method missed its check: for six elements, differences between mean shifts were 0.32 V off, where 0.25 was allowed and predicting no change gives 0.44. That supports a large change's direction, and not its size. The other quantities are unchecked. Measured with Al alone, in other stacks: +40 mV for each 10¹⁴/cm² (Suarez-Segovia et al., IEEE Electron Device Letters), and +0.12 V for 0.56 nm of its oxide (Zheng et al., IEEE Transactions on Electron Devices, 2022). No measured shift was compared for Ga.", "limits": "There is no silicon channel, gate metal or fixed charge, and the layer was put at the interface by hand. The potentials have no explicit long-range electrostatics. PET-MAD's energies favour large dipoles more than r²SCAN's do, so it probably exaggerates differences between layers. The slab's free faces can set its gap. The melt's height is fixed by an assumed volume for each oxide, which the added thickness mostly repeats.", "note": "This is one small glass. Its step scatters from glass to glass by 0.6 to 1.2 V, depending on the layer, so only the mean of many is a prediction. A state's shares are as the DFT code divides it among the atoms, and another division would give other shares.", "zero_of_the_shifts": "The blank only adds HfO₂ to HfO₂, which should shift nothing, yet its vacuum step lies 0.26 ± 0.05 V from that of the stack with no layer, for an unknown cause. So the zero of these shifts is unsure by about that much, and those from the blank were mostly more negative than the measured ones.", "threshold_shift_of_all_cells_V": {"mean": 0.098, "standard_error": 0.073, "cells": 128, "mean_from_the_stack_with_no_layer": 0.363}, "r2SCAN": {"vacuum_step_hafnia_less_silica_eV": -1.047, "slab_gap_eV": 3.81, "highest_filled_state_shares": {"O": 0.94, "Si": 0.0, "Hf": 0.05, "Ga": 0.0, "Al": 0.0}, "lowest_empty_state_shares": {"O": 0.58, "Si": 0.04, "Hf": 0.08, "Ga": 0.28, "Al": 0.01}, "threshold_shift_V": -0.304, "largest_force_left_eV_per_angstrom": 0.099, "dopants": {"Al": {"effective_coordination_number": 4.34, "oxygen_bond_angstrom": 1.809, "share_of_its_oxygens_on_Si": 0.0, "share_of_its_oxygens_on_Hf": 0.78}, "Ga": {"effective_coordination_number": 3.96, "oxygen_bond_angstrom": 1.85, "share_of_its_oxygens_on_Si": 0.32, "share_of_its_oxygens_on_Hf": 0.53}}, "Si_O_Si_bridges": 45, "oxygens_on_one_Si": 6, "O_O_bonds": 0}, "structure_from_the_learned_potentials": {"cell_angstrom": [10.5, 10.5, 28.0], "elements": "O O O O Si O O Si O Si O Si O O O O O Si Si O O Si Si Si O Si O O O Si O O O Si Si O O O Si O Si O O Si O Si O O Si O O O O O Si O O O O O O Si O Si Si O O O Si O O Si O O Hf O O O O O Hf O Hf Hf O O O Hf Hf O Hf Hf O O Hf Hf O O O O O O O O O Hf O O Hf Hf O O O O O O O Hf O O O Hf Hf Hf O Hf Hf O O O Hf O O O Hf O O O Hf O Hf O Hf O Ga Ga Al O Ga O Al O O Ga O O O O Ga O O O Ga O", "tags": "11101010110011101010101001111111010100000111000000000001100111001111000111221212221211212222211111112212122121221211212111211122221221122111212211111111111111111111", "positions_angstrom": [[2.703, 5.798, 11.376], [7.91, 8.398, 9.549], [9.915, 2.862, 11.83], [5.884, 2.443, 5.369], [2.951, 1.122, 11.356], [0.564, 1.267, 5.284], [5.974, 2.027, 12.051], [8.22, 1.629, 8.169], [8.784, 6.047, 9.24], [3.904, 5.374, 10.349], [4.979, 0.571, 7.135], [3.121, 4.092, 7.552], [6.967, 10.041, 11.455], [0.663, 9.265, 9.618], [1.245, 8.104, 11.947], [8.508, 2.124, 5.13], [9.545, 9.561, 11.518], [9.2, 8.319, 5.747], [1.437, 8.069, 8.86], [8.0, 7.351, 5.141], [5.638, 0.955, 9.69], [5.835, 0.018, 8.388], [8.091, 8.899, 11.098], [1.862, 1.843, 8.647], [3.276, 1.653, 5.501], [4.392, 7.778, 8.928], [8.539, 2.094, 9.681], [3.239, 4.881, 8.957], [0.819, 6.631, 9.276], [2.404, 7.036, 12.409], [10.196, 5.758, 11.568], [10.37, 4.125, 9.536], [7.012, 6.582, 7.418], [10.193, 5.673, 9.955], [3.934, 6.487, 6.039], [2.945, 8.259, 9.445], [9.583, 1.3, 7.366], [5.411, 6.386, 5.345], [4.66, 1.943, 6.319], [0.157, 7.94, 5.097], [6.974, 6.236, 5.816], [1.645, 0.203, 11.701], [3.021, 1.601, 9.798], [9.955, 2.72, 10.229], [1.915, 0.639, 7.555], [9.534, 1.0, 5.763], [1.792, 3.168, 7.684], [2.84, 7.321, 5.18], [8.152, 7.243, 8.378], [7.395, 0.229, 7.981], [2.162, 9.77, 5.294], [4.149, 7.168, 7.481], [7.429, 4.682, 5.498], [3.195, 5.057, 6.264], [1.643, 8.293, 5.677], [3.383, 2.39, 12.312], [4.89, 6.627, 9.957], [9.048, 9.944, 5.496], [7.467, 2.858, 7.411], [7.8, 7.628, 12.022], [4.782, 4.183, 10.981], [5.836, 0.646, 11.252], [4.41, 3.12, 7.408], [1.981, 0.748, 5.91], [4.868, 3.224, 12.292], [0.577, 1.727, 9.623], [5.411, 9.018, 8.776], [0.113, 4.186, 14.553], [7.337, 3.072, 5.803], [9.196, 7.953, 7.35], [1.437, 8.235, 7.274], [0.653, 9.435, 11.231], [0.372, 5.966, 18.745], [0.394, 3.358, 19.264], [2.207, 0.489, 22.475], [0.455, 6.887, 22.899], [1.635, 8.925, 16.878], [2.211, 9.735, 20.89], [2.512, 0.874, 17.124], [5.708, 9.743, 20.887], [9.206, 0.49, 22.473], [5.708, 7.216, 21.088], [0.364, 1.992, 17.379], [5.707, 0.492, 22.471], [9.03, 0.905, 17.241], [0.548, 1.302, 15.511], [5.707, 1.966, 21.081], [1.845, 4.858, 15.385], [7.459, 8.329, 21.371], [7.458, 4.447, 22.844], [5.707, 5.742, 22.476], [0.459, 3.075, 21.373], [3.959, 4.446, 22.847], [0.501, 0.544, 18.803], [7.568, 7.225, 17.637], [7.413, 2.126, 17.476], [4.096, 7.188, 15.637], [7.5, 5.884, 19.144], [3.739, 5.833, 18.747], [5.493, 9.446, 14.351], [0.458, 4.445, 22.844], [9.208, 7.211, 21.078], [0.687, 8.538, 19.247], [7.461, 6.889, 22.898], [7.526, 3.306, 19.112], [7.458, 3.079, 21.37], [2.208, 7.208, 21.085], [7.436, 8.569, 19.245], [3.956, 8.327, 21.375], [9.201, 4.7, 18.752], [7.458, 9.697, 22.846], [0.456, 9.695, 22.841], [7.392, 0.57, 19.008], [2.208, 1.958, 21.083], [9.354, 8.359, 17.459], [5.437, 3.533, 17.321], [3.956, 6.888, 22.903], [5.726, 9.888, 18.71], [9.209, 1.961, 21.083], [2.51, 9.419, 14.422], [4.032, 0.656, 19.128], [2.072, 4.798, 18.853], [3.957, 3.078, 21.372], [4.038, 2.052, 17.724], [3.803, 3.345, 19.254], [2.33, 9.867, 18.792], [2.207, 5.738, 22.476], [5.707, 4.494, 20.889], [3.957, 1.638, 22.899], [3.959, 9.696, 22.848], [5.588, 4.718, 15.473], [7.457, 1.64, 22.896], [9.205, 9.739, 20.888], [6.215, 8.682, 17.014], [5.505, 4.947, 18.797], [9.209, 4.488, 20.887], [0.458, 1.636, 22.902], [8.871, 5.808, 16.844], [9.163, 9.997, 18.75], [1.389, 6.483, 16.475], [9.207, 5.741, 22.47], [7.273, 3.488, 15.693], [0.459, 8.324, 21.37], [2.21, 4.487, 20.891], [8.886, 4.441, 15.539], [2.441, 7.766, 15.467], [0.46, 7.539, 17.737], [5.68, 0.986, 17.208], [7.569, 6.588, 13.369], [3.806, 7.81, 12.473], [5.54, 8.117, 15.461], [6.01, 5.961, 17.112], [3.665, 4.208, 15.433], [1.702, 10.482, 15.652], [5.36, 4.105, 13.519], [8.453, 5.078, 13.716], [1.98, 6.456, 13.904], [3.961, 8.679, 19.169], [4.083, 9.357, 13.309], [9.368, 3.381, 17.141], [1.788, 3.669, 17.132], [4.274, 0.072, 11.724], [9.927, 4.409, 12.77], [6.531, 6.716, 14.8]]}, "structure_after_r2SCAN": {"cell_angstrom": [10.5, 10.5, 28.0], "elements": "O O O O Si O O Si O Si O Si O O O O O Si Si O O Si Si Si O Si O O O Si O O O Si Si O O O Si O Si O O Si O Si O O Si O O O O O Si O O O O O O Si O Si Si O O O Si O O Si O O Hf O O O O O Hf O Hf Hf O O O Hf Hf O Hf Hf O O Hf Hf O O O O O O O O O Hf O O Hf Hf O O O O O O O Hf O O O Hf Hf Hf O Hf Hf O O O Hf O O O Hf O O O Hf O Hf O Hf O Ga Ga Al O Ga O Al O O Ga O O O O Ga O O O Ga O", "tags": "11101010110011101010101001111111010100000111000000000001100111001111000111221212221211212222211111112212122121221211212111211122221221122111212211111111111111111111", "positions_angstrom": [[2.664, 5.758, 11.34], [7.892, 8.402, 9.534], [9.911, 2.843, 11.793], [5.884, 2.443, 5.369], [2.927, 1.131, 11.33], [0.564, 1.267, 5.284], [5.934, 2.022, 12.036], [8.22, 1.629, 8.169], [8.77, 6.045, 9.241], [3.876, 5.37, 10.313], [4.979, 0.571, 7.135], [3.121, 4.092, 7.552], [6.934, 10.038, 11.439], [0.64, 9.29, 9.573], [1.191, 8.106, 11.859], [8.508, 2.124, 5.13], [9.516, 9.593, 11.478], [9.2, 8.319, 5.747], [1.423, 8.077, 8.855], [8.0, 7.351, 5.141], [5.629, 0.967, 9.678], [5.835, 0.018, 8.388], [8.069, 8.91, 11.08], [1.862, 1.843, 8.647], [3.276, 1.653, 5.501], [4.378, 7.782, 8.929], [8.529, 2.088, 9.678], [3.194, 4.923, 8.922], [0.802, 6.639, 9.255], [2.321, 7.016, 12.336], [10.204, 5.75, 11.534], [10.351, 4.119, 9.496], [7.012, 6.582, 7.418], [10.19, 5.666, 9.925], [3.934, 6.487, 6.039], [2.929, 8.261, 9.445], [9.583, 1.3, 7.366], [5.411, 6.386, 5.345], [4.66, 1.943, 6.319], [0.157, 7.94, 5.097], [6.974, 6.236, 5.816], [1.618, 0.216, 11.666], [3.024, 1.616, 9.781], [9.949, 2.715, 10.199], [1.915, 0.639, 7.555], [9.534, 1.0, 5.763], [1.792, 3.168, 7.684], [2.84, 7.321, 5.18], [8.152, 7.243, 8.378], [7.395, 0.229, 7.981], [2.162, 9.77, 5.294], [4.149, 7.168, 7.481], [7.429, 4.682, 5.498], [3.195, 5.057, 6.264], [1.643, 8.293, 5.677], [3.355, 2.399, 12.282], [4.871, 6.626, 9.956], [9.048, 9.944, 5.496], [7.467, 2.858, 7.411], [7.811, 7.641, 12.012], [4.738, 4.128, 10.856], [5.803, 0.639, 11.238], [4.41, 3.12, 7.408], [1.981, 0.748, 5.91], [4.836, 3.236, 12.208], [0.573, 1.72, 9.611], [5.396, 9.022, 8.779], [-0.037, 4.151, 14.462], [7.337, 3.072, 5.803], [9.196, 7.953, 7.35], [1.437, 8.235, 7.274], [0.616, 9.46, 11.184], [0.146, 5.906, 18.592], [0.194, 3.297, 19.065], [1.994, 0.429, 22.284], [0.242, 6.827, 22.708], [1.398, 8.867, 16.677], [1.998, 9.676, 20.7], [2.29, 0.801, 16.953], [5.495, 9.683, 20.696], [8.993, 0.43, 22.282], [5.495, 7.156, 20.897], [0.16, 1.932, 17.208], [5.494, 0.433, 22.28], [8.832, 0.85, 17.056], [0.357, 1.282, 15.32], [5.494, 1.906, 20.89], [1.697, 4.806, 15.252], [7.246, 8.27, 21.18], [7.245, 4.387, 22.653], [5.494, 5.682, 22.285], [0.246, 3.015, 21.182], [3.746, 4.386, 22.656], [0.288, 0.483, 18.624], [7.368, 7.168, 17.476], [7.198, 2.049, 17.284], [3.95, 7.161, 15.471], [7.311, 5.834, 18.981], [3.545, 5.777, 18.587], [5.377, 9.453, 14.237], [0.244, 4.385, 22.653], [8.995, 7.151, 20.887], [0.486, 8.476, 19.056], [7.248, 6.83, 22.707], [7.295, 3.252, 18.898], [7.245, 3.019, 21.179], [1.994, 7.148, 20.894], [7.236, 8.523, 19.065], [3.743, 8.268, 21.184], [8.992, 4.639, 18.578], [7.245, 9.637, 22.655], [0.243, 9.635, 22.65], [7.185, 0.522, 18.814], [1.995, 1.898, 20.892], [9.156, 8.295, 17.279], [5.182, 3.495, 17.114], [3.742, 6.828, 22.712], [5.509, 9.849, 18.528], [8.996, 1.901, 20.892], [2.381, 9.397, 14.297], [3.813, 0.616, 18.946], [1.875, 4.762, 18.674], [3.744, 3.019, 21.182], [3.804, 2.006, 17.539], [3.604, 3.29, 19.077], [2.12, 9.811, 18.612], [1.994, 5.679, 22.285], [5.494, 4.434, 20.698], [3.744, 1.578, 22.708], [3.746, 9.636, 22.657], [5.399, 4.7, 15.342], [7.243, 1.58, 22.705], [8.992, 9.679, 20.697], [6.028, 8.646, 16.862], [5.304, 4.875, 18.628], [8.995, 4.428, 20.696], [0.244, 1.576, 22.711], [8.674, 5.754, 16.675], [8.951, 9.935, 18.562], [1.282, 6.397, 16.406], [8.994, 5.681, 22.279], [7.074, 3.454, 15.542], [0.245, 8.264, 21.179], [1.997, 4.427, 20.701], [8.696, 4.38, 15.389], [2.28, 7.72, 15.354], [0.25, 7.463, 17.575], [5.455, 0.942, 17.027], [7.402, 6.521, 13.251], [3.73, 7.775, 12.418], [5.389, 8.095, 15.307], [5.801, 5.921, 16.971], [3.496, 4.144, 15.142], [1.473, 10.431, 15.475], [5.342, 4.218, 13.347], [8.31, 5.022, 13.567], [1.82, 6.452, 13.809], [3.745, 8.63, 18.966], [3.952, 9.35, 13.219], [9.181, 3.324, 16.96], [1.674, 3.587, 16.963], [4.234, 0.069, 11.676], [9.837, 4.4, 12.693], [6.415, 6.709, 14.702]]}, "run_times": ["melt and quench of 2 cells with the learned potential PET-MAD, 64 runs (164 atoms): 2,758 to 4,999 s each on 4 vCPUs (AMD EPYC, Intel Xeon).", "r²SCAN relaxation, 128 runs (164 atoms): 114 to 558 s each on 16 vCPUs (AMD EPYC, Intel Xeon).", "HSE06 single point, 4 runs (164 atoms): 427 to 525 s each on 16 vCPUs (AMD EPYC)."]}